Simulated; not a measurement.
{"formula": "LiEuBO3", "space_group": "C2/m", "property": "relaxed structure and formation energy", "method": {"name": "r²SCAN", "program": "dft", "known_error": "On oxides and halides in our tests, it missed measured formation enthalpies by 0.07 eV per atom and volumes by 1% on average. Its competing phases and elements may have used any of our builds. Put on one zero, their energies agreed within 0.13 meV per atom in nine of ten, but about one magnetic run in fifty ended in another state."}, "notes": ["A learned potential took the relaxation's first steps, and DFT finished it. No distortion of lower symmetry was looked for, except any that an order of spins or orbitals brings, so the crystal may be unstable against one.", "The hull is built from a list of measured and predicted phases of these elements, in the same method. Most of those were relaxed by a learned potential and then loosely by DFT, which in a few left the potential's cell as it was.", "A label such as Li1 counts that element's sites, in the structure's order.", "r²SCAN can make the volume of a compound of divalent Eu 5% too small.", "r²SCAN can choose the wrong magnetic order in a metal."], "caution": "Some of these results are doubtful; see the notes after them.", "values": {"formation_energy_eV_per_atom": -2.77, "energy_above_hull_meV_per_atom": 39, "cohesive_energy_eV_per_atom": 5.85, "band_gap_eV": 0.0, "states_at_fermi_level_per_eV_per_atom": 0.03, "unenhanced_sommerfeld_coefficient_mJ_per_K2_per_mol_of_atoms": 0.07, "density_g_per_cm3": 5.54, "volume_Å3_per_atom": 10.88, "magnetic_order": "ferromagnetic", "kind_of_order_is_decided_in_this_method": false, "net_moment_μB_per_formula_unit": 7.0, "dimensions_of_bonding": 3, "is_polar": false, "nearest_neighbours_Å": {"B–O": 1.38, "Li–O": 2.11, "Eu–O": 2.54}, "neighbours": {"Li1": "6 O (2 at 2.11 and 4 at 2.29 Å) [LiO₆ octahedron, angles 77 to 103°]", "Li2": "6 O (4 at 2.11 and 2 at 2.36 Å) [LiO₆ octahedron, uneven bonds, angles 83 to 97°]", "Eu": "9 O at 2.54 to 2.75 Å and 5 B at 2.79 to 2.99 Å", "B": "3 O at 1.38 Å and 5 Eu at 2.79 to 2.99 Å", "O1": "1 B at 1.38 Å, 2 Li at 2.11 and 2.36 Å and 3 Eu (1 at 2.54 and 2 at 2.67 Å)", "O2": "1 B at 1.38 Å, 2 Li at 2.11 and 2.29 Å and 3 Eu (1 at 2.56, 1 at 2.62 and 1 at 2.75 Å)"}, "shortest_distances_of_other_pairs_Å": {"Li–Li": 2.86, "Li–Eu": 3.1, "Eu–Eu": 3.67}, "lowest_mixture_of_other_formulas": [{"formula": "Eu5O(BO3)3", "space_group": "Cm", "share_of_atoms": 0.539, "formation_energy_eV_per_atom": -3.099, "structure_is_by_analogy": true}, {"formula": "Li3BO3", "space_group": "P2_1/c", "share_of_atoms": 0.389, "formation_energy_eV_per_atom": -2.42, "structure_is_from": "the Materials Project"}, {"formula": "Eu12O3(BO3)8", "space_group": "P-62m", "share_of_atoms": 0.059, "formation_energy_eV_per_atom": -3.142, "structure_is_by_analogy": true}, {"formula": "EuB6", "space_group": "Pm-3m", "share_of_atoms": 0.013, "formation_energy_eV_per_atom": -0.55, "structure_is_from": "the Materials Project"}], "energy_above_that_mixture_meV_per_atom": 34}, "structure": {"cell": {"a": 8.89, "b": 5.21, "c": 5.719, "beta": 99.64}, "sites": [["Li", "2a", 0, 0, 0], ["Li", "2c", 0, 0, 0.5], ["Eu", "4i", 0.3344, 0, 0.2613], ["B", "4i", 0.332, 0, 0.7492], ["O", "4i", 0.1956, 0, 0.8356], ["O", "8j", 0.0997, 0.2722, 0.2995]], "relaxed_in": "r²SCAN", "before_relaxation": {"source": "a calculated one, made by putting other elements into a structure from the Materials Project or the Crystallography Open Database and relaxing it with the learned potential PET-OMat", "space_group": "C2/m", "cell": {"a": 8.924, "b": 5.24, "c": 5.792, "beta": 99.27}, "sites": [["Li", "2a", 0, 0, 0], ["Li", "2c", 0, 0, 0.5], ["Eu", "4i", 0.3326, 0, 0.264], ["B", "4i", 0.3344, 0, 0.7506], ["O", "4i", 0.1987, 0, 0.8409], ["O", "8j", 0.098, 0.2719, 0.3021]]}}, "notes_on_the_results": {"notes": ["The states at the Fermi level are averaged over about 0.1 eV. Its bands overlap so little that this average may be what gives it most of them, so they and the Sommerfeld coefficient are only rough.", "Through its 6 O, Li1 shares faces with 2 Li and 2 Eu, edges with 4 Eu, and corners with 4 Eu and 6 B. Through its 6 O, Li2 shares faces with 2 Li and 4 Eu, edges with 2 Eu, and corners with 2 Eu and 6 B. Through its 9 O, Eu shares faces with 3 Li and 1 Eu, edges with 3 Li, 4 Eu and 4 B, and corners with 3 Li, 6 Eu and 1 B. Through its 3 O, B shares edges with 4 Eu, and corners with 6 Li and 1 Eu.", "The formation energy is relative to bcc Li, distorted bcc Eu (antiferromagnetic in r²SCAN), α-rhombohedral B and O₂ molecules.", "The crystal lies 39 meV per atom above another structure of this formula, one built by analogy with a form of LiSrBO₃, in space group P2_1/c. That structure has a formation energy of −2.810 eV per atom and 11.6 Å³ per atom, and is listed with 24 atoms in its primitive cell. On its own mesh of k-points, that structure's gap is 0.7 eV in r²SCAN (a full calculation may find another magnetic order, and a gap that differs by about 1 eV).", "Going by its formulas, the lowest mixture of competing phases holds more trivalent Eu than the crystal does. r²SCAN binds that ion too weakly, and so puts the crystal too low against that mixture.", "The magnetic order is undecided, since the lowest states are too close to rank with confidence.", "The gap depends on the order: in r²SCAN and on the same k-points, another state, with opposed spins and no net moment, has a gap of 0.25 eV.", "Any gap is under 0.05 eV, as the valence and conduction bands touch or nearly do. r²SCAN puts europium's filled 4f states too high, which often closes a gap, and then makes its magnetic order unreliable. In that functional the crystal's electrons nearly fill whole bands, so the real one may well be a semiconductor."]}, "run_times": {"relaxation_and_ground_state": ["The learned potential PET-OMat, first guess at the structure, which DFT may not use (12 atoms): 7 s on 4 vCPUs (Intel Xeon).", "r²SCAN single point, 5 runs (12 atoms, spin-polarised): from 19 s (72 k-points) to 44 s (180 k-points, light settings) on 4 vCPUs (Intel Xeon), summing to 2.7 min.", "r²SCAN single point, 15 runs (spin-polarised): from 9 s (12 atoms, 196 k-points, light settings) to 91 s (24 atoms, 400 k-points) on 16 vCPUs (Intel Xeon), summing to 5.5 min.", "r²SCAN relaxation (12 atoms, 360 k-points, spin-polarised, 6 steps): 26 s on 16 vCPUs (Intel Xeon).", "r²SCAN single point with band energies, 2 runs (12 atoms, 800 k-points, spin-polarised): 16 s (bands at 5 k-points) and 70 s (bands at 467 k-points) on 16 vCPUs (Intel Xeon).", "Together these used 2.2 vCPU-hours."]}}